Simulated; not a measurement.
{"formula": "C14H13IN2PdS", "space_group": "P-1", "property": "refractive index and optical absorption", "method": {"name": "r²SCAN+rVV10 by independent particles, moved to HSE06's gap, without excitons, local fields, phonons or spin–orbit coupling", "program": "dft", "known_error": "In our tests on three crystals of molecules or rare-gas atoms the refractive index was 6 to 9% too high, partly because their relaxed cells are denser than the measured ones."}, "notes": ["If p, d or f levels of I form a band edge, spin–orbit coupling mixes them, which can brighten a weak or forbidden transition, though not one that parity forbids, and can shrink the spread between polarisations.", "The onsets rest on HSE06's gap, which is too narrow in such crystals, and leave out excitons, which lower a real edge and so take back much of that error, or reverse it. In our two tests, that gap lay 0.3 and 0.4 eV above the measured edge of absorption.", "Coordinates of k are in the reciprocal axes of the conventional cell."], "caution": "Some of these results are doubtful; see the notes after them.", "values": {"refractive_index_at_long_wavelengths": 2.09, "electronic_permittivity": 4.37, "refractive_index_at_589_nm": 2.41, "refractive_index_at_589_nm_by_polarisation": {"at 26° from a": 1.73, "at 25° from b": 2.37, "at 42° from c": 2.96}, "birefringence_at_long_wavelengths": 0.736, "birefringence_at_589_nm": 1.231, "abbe_number": null, "onset_of_direct_absorption_at_1_per_μm_eV": 2.31, "onset_above_band_gap_eV": 0.03, "onset_of_direct_absorption_at_10_per_μm_eV": 2.58, "direct_absorption_at_589_nm_per_μm": 0, "efficiency_of_an_ideal_solar_cell_0.5_μm_thick_by_direct_absorption_percent": 15.8}, "structure": {"cell": {"a": 7.244, "b": 9.225, "c": 11.502, "alpha": 108.26, "beta": 93.81, "gamma": 98.51}, "sites": [["N", "2i", 0.2196, 0.0776, 0.0263], ["N", "2i", 0.2621, 0.9427, 0.9904], ["H", "2i", 0.0042, 0.202, 0.5504], ["H", "2i", 0.1103, 0.3931, 0.567], ["H", "2i", 0.1025, 0.435, 0.3722], ["H", "2i", 0.0702, 0.4924, 0.8804], ["H", "2i", 0.1413, 0.3467, 0.1497], ["H", "2i", 0.212, 0.0012, 0.3982], ["H", "2i", 0.2202, 0.4082, 0.9611], ["H", "2i", 0.2495, 0.2574, 0.5867], ["H", "2i", 0.2426, 0.0685, 0.8093], ["H", "2i", 0.2447, 0.3902, 0.8048], ["H", "2i", 0.3016, 0.9415, 0.5935], ["H", "2i", 0.3831, 0.6795, 0.5317], ["H", "2i", 0.4233, 0.5481, 0.6876], ["Pd", "2i", 0.29, 0.8289, 0.1101], ["C", "2i", 0.1277, 0.2721, 0.5326], ["C", "2i", 0.1323, 0.3198, 0.3286], ["C", "2i", 0.1513, 0.2221, 0.3985], ["C", "2i", 0.1521, 0.2708, 0.2042], ["C", "2i", 0.1936, 0.074, 0.3418], ["C", "2i", 0.1934, 0.123, 0.1487], ["C", "2i", 0.2157, 0.0213, 0.2182], ["C", "2i", 0.21, 0.4651, 0.8915], ["C", "2i", 0.281, 0.9546, 0.7809], ["C", "2i", 0.296, 0.878, 0.8677], ["C", "2i", 0.3112, 0.882, 0.6607], ["C", "2i", 0.347, 0.7307, 0.8333], ["C", "2i", 0.358, 0.7344, 0.626], ["C", "2i", 0.3785, 0.6597, 0.7125], ["S", "2i", 0.3875, 0.6399, 0.9463], ["I", "2i", 0.3388, 0.6992, 0.2775]], "relaxed_in": "r²SCAN+rVV10", "starting_structure": "a measured one from the Crystallography Open Database"}, "ground_state": {"method": "r²SCAN+rVV10", "program": "dft", "energy_above_hull_meV_per_atom": 250, "magnetic_order": "none"}, "notes_on_the_results": {"notes": ["Every transition is moved up by 0.70 eV, which makes the least direct gap 2.30 eV, as in HSE06. The band gap in HSE06 is 2.28 eV, and without phonons nothing is absorbed between the two.", "The transition across r²SCAN+rVV10's least direct gap, at a point near k = (−0.04, 0.04, 0.29), is weak: its Kane energy 2|p|²/m is 0.04 eV, as a mean over polarisations. The first transition at that point whose mean Kane energy is 1 eV or more lies 2.72 eV higher.", "Some polarisation reaches 1 per μm at 2.30 eV, and at 2.63 eV all of them do, a spread of 0.33 eV. The first polarisation lies at 39° from c and the last at 30° from a, 88° apart.", "Up to 9 eV, the mean ε₂, smoothed by 0.1 eV, has 5 peaks, of which the lowest in energy and the most prominent are 6.5 at 2.7 eV, 3.2 at 3.3 eV, 6.8 at 5.2 eV and 3.0 at 6.1 eV.", "The mean index rises by 0.7549 from 656 to 486 nm, for an Abbe number of 1.9, which doesn't count, since the crystal absorbs at or near those wavelengths.", "Sunlight (AM1.5G) offers 9.3 mA/cm² above the band gap of 2.28 eV, of which a film 500 nm thick on a mirror, with no reflection at its front, absorbs 8.7. With only the radiative loss of a perfect absorber with that gap, a film's efficiency would be 15.8%.", "Spin–orbit coupling, which is left out, narrows the least direct gap by 0.11 eV, and may move the onsets by as much.", "The remaining notes are on the crystal's structure and ground state.", "Its volume ends 5% smaller than in the measured structure from which it began. The calculation leaves out thermal and zero-point expansion.", "In our tests on crystals of molecules, so narrow a gap in r²SCAN+rVV10 was typically 25 to 40% narrower than HSE06's."]}, "run_times": {"this_property": ["HSE06 single point with band energies (64 atoms, 12 k-points, bands at 7 k-points): 54 s on 32 vCPUs (Intel Xeon).", "r²SCAN+rVV10 single point with independent-particle optics (64 atoms, 30 k-points, 296 bands, k·p interpolation between the k-points): 2.0 min on 16 vCPUs (Intel Xeon).", "r²SCAN+rVV10 single point with independent-particle optics (64 atoms, 30 k-points, 1 k-point for the optics, 95 empty bands): 88 s on 16 vCPUs (Intel Xeon).", "Together these used 84 vCPU-minutes."]}}